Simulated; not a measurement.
{"formula": "EuCo2P2", "space_group": "I4/mmm", "property": "Mössbauer parameters", "of": {"nucleus": "151Eu"}, "method": {"name": "r²SCAN", "program": "dft", "known_error": "In our tests its isomer shifts missed 26 measured ones by 1.3 mm/s on average, of a range of 14."}, "notes": ["The parameters are for atoms at rest. Velocities are for the γ ray of 21.54 keV. The coupling is eQVzz, for the ground level's tabulated quadrupole moment Q of +903 mb (Stone, IAEA, INDC(NDS)-0833, 2021).", "The isomer shift is against EuF₃, from the density at the nucleus by a straight line that is fitted to the measured shifts of 26 sites. It spreads the shifts of Eu(II) about half as widely again as they are measured. For Eu(III) it has held only in oxides and a fluoride. Beside Cl and Br, r²SCAN left that ion partly divalent, and its shift 4 mm/s too low. We haven't compared this nucleus's calculated couplings with measured ones.", "Spin–orbit coupling is left out, which can move the gradients at and beside Eu. In our tests it moved some heavy elements' by next to nothing, and Bi's in Bi₂Se₃ by over half.", "The gradients are those of the magnetic state, whose order, uneven filling of the orbitals or slight distortion can give a site a gradient or an asymmetry that the structure's symmetry forbids.", "In a metal, Eu that is really trivalent or of intermediate valence can come out too nearly divalent, with a shift that is several mm/s too low.", "The remaining notes are on the crystal's structure and ground state.", "r²SCAN puts Eu's filled 4f levels too high, which narrows the gap of a compound of divalent Eu or closes it, and its volume can be 5% too small.", "r²SCAN can give a metal moments that are too large, or that the real one lacks, and can choose the wrong order."], "caution": "The crystal's structure or ground state is in some doubt; see the notes after the results.", "structure": {"cell": {"a": 3.778, "c": 10.804}, "sites": [["Eu", "2a", 0, 0, 0], ["Co", "4d", 0, 0.5, 0.25], ["P", "4e", 0, 0, 0.3531]], "relaxed_in": "r²SCAN", "starting_structure": "a calculated one from the Materials Project"}, "values": {"sites": {"Eu": {"isomer_shift_mm_per_s": -8.8, "quadrupole_coupling_mm_per_s": -4.52, "Vzz_1e21_V_per_m2": -3.59, "asymmetry": 0, "Vzz_axis": "along c"}}}, "measured": ["The measured isomer shift of its Eu atoms is −10.5 mm/s, against EuF₃, at 300 K, by Mössbauer spectroscopy, on a polycrystal (from a thesis on the web site uec.repo.nii.ac.jp)."], "ground_state": {"method": "r²SCAN", "program": "dft", "energy_above_hull_meV_per_atom": 0, "magnetic_order": "ferromagnetic", "kind_of_order_is_decided_in_this_method": false}, "notes_on_the_results": {"notes": ["No hyperfine field is given, since in our tests at Eu and Gd its contact part was 3 to 8 times the whole measured field.", "The remaining notes are on the crystal's structure and ground state.", "Learned potentials relaxed some other structures of this formula and put them higher, and DFT didn't calculate them, so one may still be lower.", "The magnetic order is undecided, since the lowest states are too close to rank with confidence."]}, "run_times": {"this_property": ["r²SCAN single point with electric field gradients (5 atoms, 5,400 k-points, spin-polarised): 53 s on 16 vCPUs (AMD EPYC).", "r²SCAN single point with electric field gradients (5 atoms, 2,304 k-points, spin-polarised): 86 s on 4 vCPUs (AMD EPYC).", "Together these used 20 vCPU-minutes."]}}